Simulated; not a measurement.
{"formula": "TlCuAsBr6", "space_group": "C2", "property": "effective masses", "method": {"name": "r²SCAN+rVV10 without spin–orbit coupling or phonons, as the bare bands' conductivity masses, averaged over each edge's carriers at 300 K", "program": "The DFT code and BoltzTraP2 26.3.1"}, "notes": ["A carrier's mass is the harmonic mean over directions.", "The distance to the next band is the least at one k-point, among the states within 0.1 eV of the edge.", "The masses are averaged over magnetic domains.", "Spin–orbit coupling on its heavy atoms can change the masses markedly.", "The moments are held in their order, which a real crystal may have lost at 300 K. Another order, even of nearly the same energy, can halve or double a heavy mass.", "The remaining notes are on the crystal's structure and ground state.", "r²SCAN binds monovalent Cu in halides too weakly against divalent Cu and the metal, by 0.3 to 0.5 eV for each Cu atom in our tests against measurement. So it makes the real CuCl, CuBr and CuI unstable, and halides with less Cu too stable.", "Without a U, the gap in r²SCAN+rVV10 of a compound with moments on an open d shell can be several times too narrow.", "r²SCAN+rVV10 can choose the wrong magnetic order, or give one to a crystal that really has none."], "caution": "Some of these results are doubtful; see the notes after them.", "structure": {"cell": {"a": 7.761, "b": 10.921, "c": 6.631, "beta": 103.91}, "sites": [["Tl", "2a", 0, 0, 0], ["Cu", "2b", 0, 0.7519, 0.5], ["As", "2b", 0, 0.3902, 0.5], ["Br", "4c", 0.1164, 0.6059, 0.7647], ["Br", "4c", 0.1549, 0.2493, 0.7669], ["Br", "4c", 0.2123, 0.9094, 0.6527]], "relaxed_in": "r²SCAN+rVV10", "starting_structure": "a calculated one from the Alexandria database"}, "values": {"electron_mass_mₑ": 5.0, "electron_masses_by_direction_mₑ": {"at 19° from the normal to the bc plane": 4.0, "along b": 4.5, "at 19° from c": 7.5}, "electron_density_of_states_mass_mₑ": 3.7, "effective_density_of_conduction_states_at_300_K_per_cm3": 1.8e+20, "distance_to_the_next_conduction_band_of_its_spin_eV": 1.81, "hole_mass_mₑ": 1.6, "hole_masses_by_direction_mₑ": {"at 9° from the normal to the ab plane": 1.1, "along b": 2.1, "at 9° from a": 2.3}, "hole_density_of_states_mass_mₑ": 2.6, "effective_density_of_valence_states_at_300_K_per_cm3": 1.1e+20, "distance_to_the_next_valence_band_of_its_spin_eV": 0.07}, "ground_state": {"method": "r²SCAN+rVV10", "program": "dft", "energy_above_hull_meV_per_atom": 55, "magnetic_order": "antiferromagnetic"}, "notes_on_the_results": {"notes": ["The gap of these bands, 0.55 eV, is well under HSE06's, 1.46, but HSE06 can overstate the gaps of such compounds, so either may be the nearer.", "The magnetic cell is twice as large as the crystal's primitive cell. That folds the bands, so the next band can be the same one, brought from another wavevector.", "The remaining notes are on the crystal's structure and ground state.", "The crystal's relaxation moved far from the starting structure."], "on_the_method": {"known_error": "We have no test on magnets or on bands as narrow as its electrons', whose masses depend strongly on the functional, and whose real carriers often hop as small polarons."}}, "run_times": {"this_property": ["r²SCAN+rVV10 single point with band energies, 6 runs (18 atoms, 80 k-points, spin-polarised): from 35 s (bands at 1 k-point) to 5.3 min (bands at 320 k-points) on 16 vCPUs (Intel Xeon), summing to 18 min.", "BoltzTraP2, band interpolation and Boltzmann transport (18 atoms, 8 bands, 569 irreducible k-points): 6 s on 4 vCPUs (AMD EPYC).", "Together these used 4.7 vCPU-hours."]}}